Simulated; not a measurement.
{"formula": "K2NaPbF6", "space_group": "P2_1/c", "property": "relaxed structure and formation energy", "method": {"name": "r²SCAN", "program": "dft", "known_error": "On oxides and halides in our tests, it missed measured formation enthalpies by 0.07 eV per atom and volumes by 1% on average. Its competing phases and elements may have used any of our builds. Put on one zero, their energies agreed within 0.13 meV per atom in nine of ten, but about one magnetic run in fifty ended in another state."}, "notes": ["A learned potential took the relaxation's first steps, and DFT finished it. No distortion of lower symmetry was looked for, except any that an order of spins or orbitals brings, so the crystal may be unstable against one.", "The values with spin–orbit coupling rest on a further run, with no atom moved and the spins started along c. All the others leave it out. In our tests on four compounds of Pb, formation energies lay 0.12 eV per atom below measured enthalpies on average without the coupling, and 0.03 below with it.", "The hull is built from a list of measured and predicted phases of these elements, in the same method. Most of those were relaxed by a learned potential and then loosely by DFT, which in a few left the potential's cell as it was.", "Without spin–orbit coupling, which lowers free atoms of Tl, Pb, Bi and Po, the cohesive energy is too high.", "A label such as F1 counts that element's sites, in the structure's order.", "The formation energy is relative to bcc K, bcc Na, fcc Pb and F₂ molecules.", "Our list of phases has no other structure of this formula, so none was compared.", "r²SCAN can choose the wrong magnetic order, or give one to a crystal that really has none."], "caution": "Some of these results are doubtful; see the notes after them.", "structure": {"cell": {"a": 6.134, "b": 6.287, "c": 10.604, "beta": 124.77}, "sites": [["K", "4e", 0.2347, 0.049, 0.7484], ["Na", "2a", 0, 0, 0], ["Pb", "2d", 0.5, 0, 0.5], ["F", "4e", 0.1625, 0.2042, 0.4545], ["F", "4e", 0.2486, 0.7112, 0.4509], ["F", "4e", 0.3411, 0.0313, 0.2515]], "relaxed_in": "r²SCAN", "before_relaxation": {"source": "a calculated one from the Alexandria database", "space_group": "P2_1/c", "cell": {"a": 6.252, "b": 6.408, "c": 10.826, "beta": 124.82}, "sites": [["K", "4e", 0.2358, 0.0478, 0.7485], ["Na", "2a", 0, 0, 0], ["Pb", "2d", 0.5, 0, 0.5], ["F", "4e", 0.1629, 0.2026, 0.454], ["F", "4e", 0.2498, 0.7119, 0.4495], ["F", "4e", 0.3451, 0.0346, 0.2534]]}}, "values": {"formation_energy_eV_per_atom": -2.7, "energy_above_hull_meV_per_atom": 56, "cohesive_energy_eV_per_atom": 3.79, "band_gap_eV": 0.42, "gap_is_direct": false, "least_direct_gap_eV": 0.66, "density_g_per_cm3": 4.18, "volume_Å3_per_atom": 16.8, "magnetic_order": "antiferromagnetic", "kind_of_order_is_decided_in_this_method": true, "net_moment_μB_per_formula_unit": 0.0, "formation_energy_with_spin_orbit_eV_per_atom": -2.667, "band_gap_with_spin_orbit_eV": 0.42, "dimensions_of_bonding": 3, "is_polar": false, "nearest_neighbours_Å": {"Pb–F": 2.24, "Na–F": 2.27, "K–F": 2.65}, "neighbours": {"K": "8 F at 2.65 to 3.12 Å [1 more F at 3.57 Å]", "Na": "6 F (2 at 2.27 and 4 at 2.29 Å) [NaF₆ octahedron]", "Pb": "6 F at 2.24 Å [PbF₆ octahedron]", "F1": "1 Pb at 2.24 Å, 1 Na at 2.29 Å and 3 K (1 at 2.67, 1 at 2.91 and 1 at 3.05 Å)", "F2": "1 Pb at 2.24 Å, 1 Na at 2.29 Å and 3 K (1 at 2.66, 1 at 2.90 and 1 at 3.12 Å)", "F3": "1 Pb at 2.24 Å, 1 Na at 2.27 Å and 2 K at 2.65 and 2.71 Å"}, "shortest_distances_of_other_pairs_Å": {"K–Na": 3.57, "K–Pb": 3.59}, "lowest_mixture_of_other_formulas": [{"formula": "K3PbF7", "space_group": "I4_1/a", "share_of_atoms": 0.55, "formation_energy_eV_per_atom": -2.704, "structure_is_by_analogy": true}, {"formula": "KPbF3", "space_group": "R-3", "share_of_atoms": 0.25, "formation_energy_eV_per_atom": -2.714, "structure_is_from": "our own calculations"}, {"formula": "NaF", "space_group": "Fm-3m", "share_of_atoms": 0.2, "formation_energy_eV_per_atom": -2.951, "structure_is_from": "the Materials Project"}], "energy_above_that_mixture_meV_per_atom": 56}, "notes_on_the_results": {"notes": ["Through its 6 F, Na shares corners with 6 Pb. Through its 6 F, Pb shares corners with 6 Na. That count leaves out K.", "The band gap is indirect, from the zone-boundary point k = (0.5, 0.5, 0) to the zone-boundary point k = (0, 0, 0.5). The least direct gap lies at the zone-boundary point k = (0, 0, 0.5). Here k is in the reciprocal axes of the conventional cell.", "Spin–orbit coupling changes the gap by at most a third, and on average narrows the direct gaps by under a third of the least one, so the bands are taken not to be inverted by it.", "In r²SCAN, a gap as narrow as this crystal's is often half the real one, or less.", "By the formula's charges, its Pb has a partly filled s shell, so in the real crystal those ions may split into two valences, and have no moments. In our tests the lowest forms of BaBiO₃, SrBiO₃ and BiO₂ had two Bi sites and no moments."]}, "run_times": {"relaxation_and_ground_state": ["The learned potential PET-MAD, first guess at the structure, which DFT may not use (20 atoms): 13 s on 4 vCPUs (AMD EPYC).", "r²SCAN single point, 5 runs (20 atoms): from 12 s (36 k-points, light settings) to 49 s (36 k-points, spin-polarised) on 4 vCPUs (Intel Xeon), summing to 2.3 min.", "r²SCAN single point, 9 runs (spin-polarised): from 10 s (40 atoms, 18 k-points, light settings) to 27 s (40 atoms, 16 k-points, light settings) on 16 vCPUs (Intel Xeon), summing to 2.8 min.", "r²SCAN relaxation (20 atoms, 60 k-points, spin-polarised, 4 steps): 17 s on 16 vCPUs (Intel Xeon).", "r²SCAN single point with band energies, 4 runs (20 atoms, spin-polarised): from 21 s (36 k-points, bands at 14 k-points) to 61 s (120 k-points, bands at 231 k-points) on 16 vCPUs (Intel Xeon), summing to 2.9 min.", "r²SCAN+SOC single point with band energies, 2 runs (20 atoms, 36 k-points): 59 s (bands at 14 k-points) and 60 s (with a search for the band edges over many further k-points) on 16 vCPUs (Intel Xeon).", "Together these used 2.3 vCPU-hours."]}}